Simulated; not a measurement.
{"formula": "SrLaY2Ru", "space_group": "P4/mmm", "property": "Mössbauer parameters", "of": {"nucleus": "99Ru"}, "method": {"name": "r²SCAN", "program": "dft", "known_error": "In our tests its isomer shifts missed 11 measured ones by 0.06 mm/s on average, of a range of 1.9."}, "notes": ["The parameters are for atoms at rest. Velocities are for the γ ray of 89.4 keV. The coupling is eQVzz, for the excited level's tabulated quadrupole moment Q of +231 mb (Stone, IAEA, INDC(NDS)-0833, 2021).", "The isomer shift is against Ru metal, from the density at the nucleus by a straight line that is fitted to the measured shifts of 11 sites. Four of those are complex ions, which we calculated in salts of our own choice. We haven't compared this nucleus's calculated couplings with measured ones."], "values": {"sites": {"Ru": {"isomer_shift_mm_per_s": 0.41, "quadrupole_coupling_mm_per_s": 0.13, "Vzz_1e21_V_per_m2": 1.71, "asymmetry": 0, "Vzz_axis": "along c (towards a neighbouring La)"}}}, "structure": {"cell": {"a": 5.574, "c": 5.578}, "sites": [["Sr", "1a", 0, 0, 0], ["La", "1c", 0.5, 0.5, 0], ["Y", "2e", 0, 0.5, 0.5], ["Ru", "1d", 0.5, 0.5, 0.5]], "relaxed_in": "r²SCAN", "starting_structure": "a calculated one from the Alexandria database"}, "ground_state": {"method": "r²SCAN", "program": "dft", "energy_above_hull_meV_per_atom": 88, "magnetic_order": "none"}, "notes_on_the_results": {"notes": ["By Löwdin's projections, Ru's d orbitals hold 7.61 electrons, and dxy + dx²−y² − (dxz + dyz)/2 − dz² is +0.04, with z along the axis of Vzz. These counts move charge from anions to cations, so they compare only between sites with like neighbours, and to about 0.03 electron. A positive imbalance makes Vzz more positive, but uneven p orbitals, which aren't counted, often outweigh it."]}, "run_times": {"this_property": ["r²SCAN single point with electric field gradients, 2 runs (5 atoms): 20 s (2,304 k-points) and 25 s (1,024 k-points) on 4 vCPUs.", "r²SCAN single point (5 atoms, 500 k-points): 27 s on 4 vCPUs (Intel Xeon).", "Together these used 4.8 vCPU-minutes."]}}